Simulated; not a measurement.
{"formula": "Cu2InAlTe4", "space_group": "I-42m", "property": "point defect", "of": {"defect": "Mg on Cu's site"}, "method": {"name": "r²SCAN+rVV10 supercell at one k-point, searched from several starting structures in PBEsol, corrected for its size, and set against HSE06's band edges", "program": "VASP 6.6.1, with our DFT code for the band edges and the permittivity, and pydefect 0.10.1 for the correction"}, "notes": ["Charges from +1 to −1 were calculated, in a supercell of 48 atoms whose images lie 11.4 Å apart. There, at one mean-value k-point, away from Γ, VASP relaxed nine defect structures with PBEsol, and then, with r²SCAN+rVV10, the best at each charge that the defect held. A relaxation stops, often at its first step in the second functional, once it is predicted to gain under 4 meV more in the first or 8 meV in the second, and that gain is counted. One that runs out of steps may have up to 50 meV left. The size correction (after Kumagai and Oba) uses a static permittivity of 11.5 to 12.0 by axis.", "Only the nearest neighbours are listed, so longer bonds may be left out.", "The remaining notes are on the crystal's structure and ground state.", "r²SCAN+rVV10 puts Cu's and Ag's filled d levels too high, so such a compound's gap is typically 0.6 to 1.1 eV too narrow, and can close.", "With spin–orbit coupling a gap in r²SCAN+rVV10 is usually too narrow, so it needn't be nearer the real one than the gap without."], "caution": "Some of these results are doubtful; see the notes after them.", "values": {"host_band_gap_eV": 1.19, "stable_charges": [1, 0], "further_charges_may_be_stable": true, "transition_levels": [{"charges": "+1/0", "above_valence_band_eV": 1.17, "below_conduction_band_eV": 0.02, "kind": "shallow donor"}], "formation_energy_with_fermi_level_at_valence_band_top_eV": {"+1": -0.1, "0": 1.07}, "formation_energy_with_fermi_level_in_mid_gap_eV": 0.5, "growth_for_these_energies": {"favours_the_defect": "most", "chemical_potentials_from_elements_at_0_K_eV": {"Mg": -1.65, "Cu": -0.01}, "in_equilibrium_with": ["solid CuAlTe₂ from the Materials Project", "solid Cu₁₀Al₃ (structure by analogy)", "solid MgTe from the Materials Project", "solid MgAl₂Te₄ (structure by analogy)"]}}, "structure": {"cell": {"a": 6.1, "c": 12.197}, "sites": [["Cu", "4d", 0, 0.5, 0.25], ["In", "2a", 0, 0, 0], ["Al", "2b", 0, 0, 0.5], ["Te", "8i", 0.2372, 0.2372, 0.3638]], "relaxed_in": "r²SCAN+rVV10", "starting_structure": "a calculated one from the Alexandria database"}, "ground_state": {"method": "r²SCAN+rVV10", "program": "our DFT code", "energy_above_hull_meV_per_atom": 3, "magnetic_order": "none"}, "notes_on_the_results": {"notes": ["Aligned by the mean electrostatic potential, HSE06's valence-band top lies 0.45 eV below r²SCAN+rVV10's, and its conduction-band bottom 0.09 eV above r²SCAN+rVV10's, whose gap is 0.65 eV with the supercell's settings. These values leave out spin–orbit coupling, which narrows the ground state's gap by 0.16 eV. Unless it is said below, a deep level stays put while those edges move, so its depth changes by that edge's shift.", "The level (+1/0) is shallow: no deeper state of its electron was found by a search that began in PBEsol, and a hydrogen-like model with a calculated band mass of 0.21 free-electron masses binds it by roughly 0.021 eV.", "At a charge of +1, it has 4 Te at 2.74 Å, where Cu had 4 Te at 2.57 Å.", "These energies put the crystal 3 meV per atom above its competing phases of other formulas, which is within the functional's error, so it is taken as level with them, which narrows the chemical potentials' range or fixes them.", "At a charge of −1 the extra electrons spread widely from each of the search's usual starting structures that settled in PBEsol, whose conduction band lies too low. So three distorted starting structures were relaxed again at a k-point where that band lies 0.25 eV higher. The lowest structure that kept those electrons localised wasn't the best at that charge back at the usual k-point. A DX centre isn't ruled out.", "With the Fermi level less than 0.10 eV above the valence-band top its energy is below zero, so it would form until it had pushed the Fermi level back."], "on_the_method": {"known_error": "Twenty donors' levels were 0.15 eV from measured ones on average, but the seven deeper than 0.1 eV were 0.4 off and the worst 1.4; formation energies were 0.5 eV off for Schottky and Frenkel pairs, nearly all in halides, and a like calculation of neutral oxygen vacancies was 0.8 eV off."}}, "run_times": {"this_property": ["Our DFT code, r²SCAN single point, 2 runs (8 atoms): 9 s (75 k-points) and 13 s (200 k-points) on 4 vCPUs (AMD EPYC).", "Our DFT code, r²SCAN single point with band energies, 3 runs (8 atoms): from 9 s (5×5×5 k-mesh, bands at 7 k-points) to 28 s (5×5×5 k-mesh, bands at 70 k-points) on 4 vCPUs, summing to 46 s.", "Our DFT code, HSE06 single point with band energies (8 atoms, 75 k-points, bands at 2 k-points): 67 s on 16 vCPUs (AMD EPYC).", "Our DFT code, r²SCAN DFPT Γ-point phonons, permittivity and Born charges with their ground state (8 atoms, 200 k-points, further k-points of its own for the field's response): 75 s on 16 vCPUs (AMD EPYC).", "pydefect, finite-size charge corrections, 10 runs: 2 to 3 s each on 4 vCPUs, summing to 28 s.", "Its runs, timed or not, include those on the perfect crystal, and any on an element, but not those behind its hull of competing phases."]}}